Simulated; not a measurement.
{"formula": "LuFe2O4", "space_group": "Pm", "property": "relaxed structure and formation energy", "method": {"name": "r²SCAN+U (U = 2.5 eV on Fe)", "program": "dft", "known_error": "On oxides and halides with a U in our tests, it missed measured formation enthalpies by 0.03 eV per atom and volumes by 1% on average. Its competing phases and elements may have used any of our builds. Put on one zero, their energies agreed within 0.13 meV per atom in nine of ten, but about one magnetic run in fifty ended in another state."}, "notes": ["A learned potential took the relaxation's first steps, and DFT finished it. No distortion of lower symmetry was looked for, except any that an order of spins or orbitals brings, so the crystal may be unstable against one.", "The hull is built from a list of measured and predicted phases of these elements, in the same method. Most of those were relaxed by a learned potential and then loosely by DFT, which in a few left the potential's cell as it was.", "The energies of the metals with a U, and of O₂, F₂ and Cl₂, each have a shift that is fitted to measured formation enthalpies.", "A label such as Lu1 counts that element's sites, in the structure's order.", "The formation energy is relative to hcp Lu (ferromagnetic in r²SCAN, unlike the real metal; the moments lower that metal by about 25 meV per Lu atom), Fe's fitted energy and O₂'s fitted energy.", "Its gap is called direct or indirect in the zone of the magnetic cell, which is twice as large as the crystal's primitive cell and folds its bands.", "In our tests on oxides, the gap in r²SCAN with a U missed measured ones by 0.5 eV on average, and was about as often too wide as too narrow.", "r²SCAN+U can choose the wrong magnetic order, or give one to a crystal that really has none."], "caution": "Some of these results are doubtful; see the notes after them.", "values": {"formation_energy_eV_per_atom": -2.414, "energy_above_hull_meV_per_atom": 27, "band_gap_eV": 1.07, "gap_is_direct": true, "least_direct_gap_eV": 1.07, "density_g_per_cm3": 7.46, "volume_Å3_per_atom": 11.15, "magnetic_order": "antiferromagnetic", "kind_of_order_is_decided_in_this_method": true, "net_moment_μB_per_formula_unit": 0.0, "dimensions_of_bonding": 3, "is_polar": true, "nearest_neighbours_Å": {"Fe–O": 1.89, "Lu–O": 2.21}, "neighbours": {"Lu1 and Lu2": "7 O (6 at 2.21 to 2.25 and 1 at 2.56 to 2.58 Å)", "Fe1 and Fe4": "6 O at 1.91 to 2.31 Å and 1 Fe at 2.70 to 2.74 Å [FeO₆ octahedron, uneven bonds, angles 83 to 102°]", "Fe2 and Fe3": "6 O at 1.89 to 2.24 Å and 1 Fe at 2.70 to 2.74 Å [FeO₆ octahedron, uneven bonds, angles 80 to 103°]", "O1 and O6": "5 Fe at 2.08 to 2.31 Å and 1 Lu at 2.56 to 2.58 Å", "O2, O4, O5 and O7": "1 Fe at 1.89 to 1.95 Å and 3 Lu at 2.21 to 2.25 Å", "O3 and O8": "5 Fe at 2.01 to 2.19 Å"}, "shortest_distances_of_other_pairs_Å": {"Lu–Lu": 3.25, "Lu–Fe": 3.33}, "lowest_mixture_of_other_formulas": [{"formula": "Fe3O4", "space_group": "Imma", "share_of_atoms": 0.625, "formation_energy_eV_per_atom": -1.65, "structure_is_from": "the Materials Project"}, {"formula": "Lu2O3", "space_group": "Ia-3", "share_of_atoms": 0.357, "formation_energy_eV_per_atom": -3.949, "structure_is_from": "the Materials Project"}, {"formula": "Fe", "share_of_atoms": 0.018}], "energy_above_that_mixture_meV_per_atom": 27}, "measured": ["Measured on LuFe2O4 (R-3m): band gap 0.5 eV (optical spectroscopy).", "Measured on LuFe2O4 (R-3m): net moment 0.414 μB/atom (a saturated moment, from the magnetisation).", "Measured on LuFe2O4 (R-3m): optical gap 0.5 eV (roughly, the onset of charge transfer from Fe²⁺ to Fe³⁺, at an unstated temperature, from optical transmittance, on a single crystal).", "Measured on LuFe2O4 (charge-ordered layered rhombohedral-derived, R-3m): saturation moment per atom 0.4143 μB (magnetisation).", "Measured on LuFe2O4 (R-3m): volume 12.34 Å³/atom (diffraction)."], "structure": {"cell": {"a": 5.82, "b": 3.249, "c": 8.389, "beta": 100.3}, "sites": [["Lu", "1a", 0, 0, 0], ["Lu", "1b", 0.4623, 0.5, 0.8685], ["Fe", "1a", 0.123, 0, 0.5658], ["Fe", "1a", 0.6607, 0, 0.5723], ["Fe", "1b", 0.3322, 0.5, 0.3062], ["Fe", "1b", 0.7997, 0.5, 0.293], ["O", "1a", 0.0861, 0, 0.313], ["O", "1a", 0.2049, 0, 0.8014], ["O", "1a", 0.5611, 0, 0.3299], ["O", "1a", 0.6895, 0, 0.7999], ["O", "1b", 0.2609, 0.5, 0.0732], ["O", "1b", 0.3939, 0.5, 0.5581], ["O", "1b", 0.7742, 0.5, 0.0631], ["O", "1b", 0.8711, 0.5, 0.539]], "relaxed_in": "r²SCAN+U (U = 2.5 eV on Fe)", "before_relaxation": {"source": "a calculated one from the Open Quantum Materials Database", "space_group": "Pm", "cell": {"a": 5.809, "b": 3.241, "c": 8.363, "beta": 100.32}, "sites": [["Lu", "1a", 0, 0, 0], ["Lu", "1b", 0.4627, 0.5, 0.8687], ["Fe", "1a", 0.1244, 0, 0.5673], ["Fe", "1a", 0.6566, 0, 0.5722], ["Fe", "1b", 0.3281, 0.5, 0.3052], ["Fe", "1b", 0.7982, 0.5, 0.2918], ["O", "1a", 0.0872, 0, 0.3096], ["O", "1a", 0.2071, 0, 0.8048], ["O", "1a", 0.5625, 0, 0.3286], ["O", "1a", 0.6895, 0, 0.8002], ["O", "1b", 0.2617, 0.5, 0.0724], ["O", "1b", 0.3964, 0.5, 0.5593], ["O", "1b", 0.7749, 0.5, 0.0603], ["O", "1b", 0.8723, 0.5, 0.5402]]}}, "notes_on_the_results": {"notes": ["Through its 7 O, each Lu shares edges with 6 Lu and 4 Fe, and corners with 3 Fe. Through their 6 O, Fe1 and Fe3 each share edges with 2 Lu and 8 Fe, and corners with 2 Lu and 4 Fe (Fe–O–Fe 166 to 175°). Through their 6 O, Fe2 and Fe4 each share edges with 2 Lu and 8 Fe, and corners with 1 Lu and 4 Fe (Fe–O–Fe 166 to 175°).", "Another structure of this formula, one from the Materials Project in space group P-1, lies 7 meV per atom below the crystal. That structure has a formation energy of −2.421 eV per atom and 12.3 Å³ per atom, and is listed with 42 atoms in its primitive cell. On its own mesh of k-points, that structure's gap is 1.2 eV in r²SCAN+U (a full calculation may find another magnetic order, and a gap that differs by about 1 eV).", "The lowest calculated mixture of competing phases rests on the fitted energy of Fe, with which that metal's compounds are usually off by 0.1 eV for each of its atoms, and seldom by over 0.3. Alloys and other metal-rich compounds of Fe are left out in r²SCAN+U, and one of them might lower the mixture.", "In its magnetic order, a distortion shifts atoms by up to 0.02 Å, which is averaged out in the structure that is given. Before that averaging, Fe2 has 6 O at 1.89 to 2.25 Å.", "Occupations of the d shells' natural orbitals, out of 1 for each spin, with U = 2.5 eV on Fe: Fe1, majority 1.00 × 3, 0.99, 0.98 and minority 0.82, 0.17, 0.10, 0.05 × 2; Fe2, majority 1.00 × 3, 0.99 × 2 and minority 0.27, 0.26, 0.20, 0.09 × 2; Fe3, majority 1.00 × 3, 0.99 × 2 and minority 0.27, 0.23, 0.21, 0.09 × 2; Fe4, majority 1.00 × 3, 0.99, 0.98 and minority 0.86, 0.18, 0.09, 0.05 × 2.", "The electrons with a U may settle in several states, and this is the lowest that a search found in this cell."]}, "run_times": {"relaxation_and_ground_state": ["r²SCAN+U single point, 12 runs (14 atoms): from 20 s (120 k-points, light settings) to 45 s (120 k-points, spin-polarised, light settings) on 4 vCPUs (AMD EPYC), summing to 7.3 min.", "r²SCAN+U single point, 20 runs (spin-polarised): from 13 s (28 atoms, 24 k-points, light settings) to 2.5 min (28 atoms, 60 k-points, light settings) on 16 vCPUs (AMD EPYC), summing to 13 min.", "r²SCAN+U search for the lowest filling of the orbitals, 2 runs (spin-polarised, light settings): 88 s (28 atoms, 12 k-points) and 2.3 min (14 atoms, 18 k-points) on 4 vCPUs (AMD EPYC).", "r²SCAN+U relaxation, 11 runs (spin-polarised): from 32 s (14 atoms, 252 k-points, 2 steps) to 2.9 min (28 atoms, 60 k-points, 11 steps) on 16 vCPUs (AMD EPYC), summing to 16 min.", "r²SCAN+U single point with band energies, 3 runs (28 atoms, 126 k-points, spin-polarised): from 88 s (bands at 35 k-points) to 2.0 min (bands at 131 k-points) on 16 vCPUs (AMD EPYC), summing to 5.2 min.", "Together these used 10 vCPU-hours."]}}